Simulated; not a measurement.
{"subject": "Diffusion of Zr along the coincidence interface of Cu(111) with bcc Ta(110)", "series": ["Solutes and the host's own atoms diffusing along the coincidence interface of Cu(111) with bcc Ta(110), in which the moving element changes", "Diffusion of Zr along interfaces of Cu (fcc), in which the liner or cap changes"], "method": "Plane-wave PAW r²SCAN, at a cutoff of 450 eV, with no spin–orbit coupling, zero-point energy, tunnelling or entropy. The periodic cell has 138 sites and one defect, 8.8 Å from its images. Its size is fixed, as are the atoms at its second interface, 14.7 Å away through the Cu and 9.3 Å on the other side. The perfect crystal's cell has 108 sites, and meshes that are about as dense. A learned potential proposed the defect's forms and the hops between them, some of several atoms at once, from 4.5 Å into the Cu, where heights are negative, to 1.0 Å beyond the interface. The guest wasn't tried on the sites of the Ta or inside that, where it may lie lower. An optimiser of ours then relaxed on r²SCAN's forces the forms that might be lowest, and the forms and saddles of the lowest routes, aiming at 0.03 eV/Å, on 5 k-points and with a Gaussian smearing of 0.25 eV. Those runs had no spin. It passed by those of the host's hops that the potential, corrected by the case's DFT results, put about 0.3 eV or more under their route's top. Hops in which atoms pass from site to site in a ring round the cell were left out. Each relaxed hop was traced from end to end, in steps that move no atom by more than about 1 Å, so a short one may have no points but its ends and its top. No frequencies were calculated. Each energy is a single point on 31 k-points, with a search for lower electronic states, extrapolated from a smearing of 0.15 eV. There the program solves a few k-points and interpolates to the rest, and the search's trials take a coarser mesh. The other methods are such single points on r²SCAN's deciding structures, on 31 k-points, scaled to their own volume of Cu: PBEsol (360 eV, lengths × 0.9964) and RPBE (360 eV, lengths × 1.0269). Lengths, charges and moments are r²SCAN's. A route is a chain of hops that carries Zr on without end, at least partly along the named direction, and its migration barrier is its highest point over that defect's lowest form. A guest and its vacancy or extra atom travel together, within about half the cell's width, so routes on which they part are left out. Each activation energy counts from the lowest state in its own cell, so where the interface binds the mover it can have a higher one than the crystal and still carry more. An activation energy adds the cost of forming that defect from the lowest state of Zr in the same cell, with the host's atoms taken from or given to the perfect crystal.", "known_errors": "In random cases without a gap, a second search, twice as hard and on another potential, changed the easiest direction's value by 0.03 eV on average (2% of the mean value), and by over 0.1 eV in 4 of 32, and the other direction's by 0.02 eV on average (1% of the mean value), and by over 0.1 eV in 3 of 32. In tests, mostly of metals' grain boundaries, a new search in a cell of about twice the area changed the easiest direction's value by 0.15 eV on average (8% of the mean value), and by over 0.1 eV in 7 of 12, and the other direction's by 0.13 eV on average (6% of the mean value), and by over 0.1 eV in 3 of 11. One ordered boundary or interface at 0 K isn't a real one, which is more disordered and has many routes.", "lab_check": "This sort missed its lab check, of activation energies along wires' interfaces. Differences between liners or caps were off by 0.39 eV, or 128% of their measured size. Real liners and caps are often amorphous, and ours are crystals.", "clean_interface": {"method": "r²SCAN", "surface_cells_of_wire_and_partner": [14, 10], "angle_between_their_shortest_lattice_vectors_deg": 10.2, "wire_strain_percent": 0, "partner_principal_strains_percent": [3.1, -2.7], "wire_thickness_A": 14.7, "partner_thickness_A": 9.2, "wire_atoms_in_a_full_layer": 14, "wire_atoms_added_at_the_interface": 0, "wires_outer_layers": [{"atoms": 14, "spacing_from_the_partners_first_layer_A": 2.31}], "pairs_across_the_interface": {"Cu-Ta": {"shortest_A": 2.53, "within_3.62_A": {"pairs_per_nm2": 58.1, "mean_A": 2.99}}}, "work_of_separation_J_m2": 3.49, "work_of_parting_one_layer_within_the_wire_J_m2": 3.08, "found_by": "learned potentials' searches over translations and the number of the wire's atoms, with the lowest forms relaxed in r²SCAN. The orientation and termination were chosen, and the interface was kept sharp."}, "doubts": ["Some of these results are doubtful; see the notes after them."], "in_the_perfect_crystal": [{"defect": "Zr on a site", "searched": {"PET-MAD": {"starts": 5, "forms": 1}, "r²SCAN": {"forms": 1}}, "forms": [{"form": "A", "Zr": {"neighbours_A": {"Cu": [2.63, 2.63, 2.63, 2.63, 2.63, 2.63, 2.63, 2.63, 2.63, 2.63, 2.64, 2.64]}, "next_atom_beyond_those_A": 3.56, "Voronoi_volume_A3": 12.9, "from_the_nearest_Cu_site_A": 0.0, "Bader_charge_e": 1.51}, "over_the_lowest_form_eV": {"r²SCAN": 0.0}}], "lowest_form_over_the_lowest_state_of_Zr_here_eV": {"r²SCAN": 0.0, "PBEsol": 0.0, "RPBE": 0.0}}, {"defect": "Zr in place of Cu, with one Cu vacancy", "searched": {"PET-MAD": {"starts": 20, "forms": 6, "paths": 9}, "r²SCAN": {"forms": 2, "paths": 2}}, "forms": [{"form": "A", "Zr": {"neighbours_A": {"Cu": [2.57, 2.57, 2.57, 2.57, 2.64, 2.64, 2.74, 2.74, 2.74, 2.74, 2.83]}, "next_atom_beyond_those_A": 3.25, "Voronoi_volume_A3": 14.6, "from_the_nearest_Cu_site_A": 0.35, "Bader_charge_e": 1.55}, "emptiest_Cu_site_before_it_was_emptied": {"neighbours_A": {"Cu": [2.53, 2.53, 2.53, 2.53, 2.53, 2.53, 2.53, 2.53, 2.53, 2.53, 2.53, 2.53]}, "next_atom_beyond_those_A": 3.58, "Voronoi_volume_A3": 11.4}, "nearest_atom_to_that_site_now_A": 2.18, "Zr_to_that_A": 2.18, "over_the_lowest_form_eV": {"r²SCAN": 0.0}}, {"form": "B", "Zr": {"neighbours_A": {"Cu": [2.62, 2.63, 2.63, 2.63, 2.63, 2.63, 2.63, 2.64, 2.64, 2.64, 2.65, 2.65]}, "next_atom_beyond_those_A": 3.54, "Voronoi_volume_A3": 12.9, "from_the_nearest_Cu_site_A": 0.03, "Bader_charge_e": 1.51}, "emptiest_Cu_site_before_it_was_emptied": {"neighbours_A": {"Cu": [2.53, 2.53, 2.53, 2.53, 2.53, 2.53, 2.53, 2.53, 2.53, 2.53, 2.53, 2.53]}, "next_atom_beyond_those_A": 3.58, "Voronoi_volume_A3": 11.4}, "nearest_atom_to_that_site_now_A": 2.42, "Zr_to_that_A": 4.36, "over_the_lowest_form_eV": {"r²SCAN": 0.24}}], "lowest_form_over_the_lowest_state_of_Zr_here_eV": {"r²SCAN": 0.86, "PBEsol": 0.96, "RPBE": 0.81}, "main_hops": [{"hop": 1, "between_forms": ["A", "A"], "atoms_that_move_A": [["Zr", 1.84]], "Zr_at_the_top": {"neighbours_A": {"Cu": [2.49, 2.49, 2.5, 2.5, 2.8, 2.81, 2.81, 2.81]}, "next_atom_beyond_those_A": 3.27, "Voronoi_volume_A3": 15.7, "Bader_charge_e": 1.59}, "top_over_its_two_ends_eV": {"r²SCAN": [0.28, 0.28]}, "top_over_the_lowest_form_eV": {"r²SCAN": 0.28}}, {"hop": 2, "between_forms": ["A", "B"], "atoms_that_move_A": [["Cu", 2.4]], "Cu_at_the_top": {"neighbours_A": {"Cu": [2.33, 2.34, 2.35, 2.35]}, "next_atom_beyond_those_A": 2.7, "Voronoi_volume_A3": 14.4, "Bader_charge_e": -0.0}, "top_over_its_two_ends_eV": {"r²SCAN": [0.7, 0.45]}, "top_over_the_lowest_form_eV": {"r²SCAN": 0.7}}], "lowest_route_in_any_direction": {"hops_in_a_repeat": 7, "repeat_A": 2.53, "highest_hop": 2, "migration_barrier_eV": {"r²SCAN": 0.7, "PBEsol": 0.71, "RPBE": 0.58}}}, {"defect": "Zr as an interstitial, or on a site beside an interstitial Cu atom", "not_calculated": "The learned potential put this defect's forms, and any routes that it found, over 1 eV above another's."}], "at_the_interface": [{"defect": "Zr on a site", "searched": {"PET-MAD": {"starts": 44, "forms": 28}, "r²SCAN": {"forms": 6}}, "forms": [{"form": "A", "Zr": {"height_A": -3.04, "neighbours_A": {"Cu": [2.6, 2.61, 2.62, 2.63, 2.64, 2.64, 2.64, 2.71, 2.72, 2.72, 2.73, 2.76]}, "next_atom_beyond_those_A": 3.35, "Voronoi_volume_A3": 13.4, "from_the_nearest_Cu_site_A": 0.09, "Bader_charge_e": 1.51}, "over_the_lowest_form_eV": {"r²SCAN": 0.0}}, {"form": "B", "Zr": {"height_A": -1.14, "neighbours_A": {"Cu": [2.62, 2.62, 2.62, 2.63, 2.65, 2.67, 2.75, 2.76, 2.76], "Ta": [2.76]}, "next_atom_beyond_those_A": 3.17, "Voronoi_volume_A3": 14.7, "from_the_nearest_Cu_site_A": 0.18, "Bader_charge_e": 1.35}, "over_the_lowest_form_eV": {"r²SCAN": 0.06}}, {"form": "C", "Zr": {"height_A": -1.14, "neighbours_A": {"Cu": [2.61, 2.61, 2.62, 2.64, 2.67, 2.7, 2.72, 2.74, 2.76], "Ta": [2.78]}, "next_atom_beyond_those_A": 3.16, "Voronoi_volume_A3": 14.7, "from_the_nearest_Cu_site_A": 0.14, "Bader_charge_e": 1.35}, "over_the_lowest_form_eV": {"r²SCAN": 0.1}}], "lowest_form_over_the_lowest_state_of_Zr_here_eV": {"r²SCAN": 0.0, "PBEsol": 0.0, "RPBE": 0.0}}, {"defect": "Zr in place of Cu, with one Cu vacancy", "searched": {"PET-MAD": {"starts": 292, "forms": 254, "paths": 567}, "r²SCAN": {"forms": 33, "paths": 19, "further_tops_looked_at": 7}}, "forms": [{"form": "A", "Zr": {"height_A": -2.9, "neighbours_A": {"Cu": [2.53, 2.55, 2.58, 2.63, 2.67, 2.69, 2.72, 2.77, 2.77, 2.84, 2.85, 3.02, 3.11]}, "next_atom_beyond_those_A": 3.7, "Voronoi_volume_A3": 14.5, "from_the_nearest_Cu_site_A": 0.43, "Bader_charge_e": 1.55}, "emptiest_Cu_site_before_it_was_emptied": {"height_A": -1.41, "neighbours_A": {"Cu": [2.42, 2.44, 2.44, 2.45, 2.47, 2.48, 2.49, 2.5, 2.63], "Ta": [2.54]}, "next_atom_beyond_those_A": 3.35, "Voronoi_volume_A3": 11.9}, "nearest_atom_to_that_site_now_A": 2.04, "Zr_to_that_A": 2.04, "over_the_lowest_form_eV": {"r²SCAN": 0.0}}, {"form": "B", "Zr": {"height_A": -2.93, "neighbours_A": {"Cu": [2.54, 2.56, 2.57, 2.63, 2.65, 2.68, 2.71, 2.76, 2.77, 2.79, 2.86, 3.07, 3.12]}, "next_atom_beyond_those_A": 3.65, "Voronoi_volume_A3": 14.5, "from_the_nearest_Cu_site_A": 0.53, "Bader_charge_e": 1.55}, "emptiest_Cu_site_before_it_was_emptied": {"height_A": -1.41, "neighbours_A": {"Cu": [2.41, 2.42, 2.43, 2.45, 2.46, 2.49, 2.5, 2.53, 2.62], "Ta": [2.53]}, "next_atom_beyond_those_A": 3.44, "Voronoi_volume_A3": 11.8}, "nearest_atom_to_that_site_now_A": 1.88, "Zr_to_that_A": 1.88, "over_the_lowest_form_eV": {"r²SCAN": 0.07}}, {"form": "C", "Zr": {"height_A": -3.1, "neighbours_A": {"Cu": [2.55, 2.57, 2.63, 2.65, 2.66, 2.69, 2.69, 2.7, 2.77, 2.82, 2.82]}, "next_atom_beyond_those_A": 3.27, "Voronoi_volume_A3": 14.8, "from_the_nearest_Cu_site_A": 0.31, "Bader_charge_e": 1.53}, "emptiest_Cu_site_before_it_was_emptied": {"height_A": -3.17, "neighbours_A": {"Cu": [2.51, 2.52, 2.52, 2.53, 2.53, 2.53, 2.53, 2.55, 2.56, 2.57, 2.58, 2.59]}, "next_atom_beyond_those_A": 3.51, "Voronoi_volume_A3": 11.6}, "nearest_atom_to_that_site_now_A": 2.28, "Zr_to_that_A": 2.28, "over_the_lowest_form_eV": {"r²SCAN": 0.75}}, {"form": "D", "Zr": {"height_A": -3.15, "neighbours_A": {"Cu": [2.56, 2.56, 2.6, 2.63, 2.69, 2.7, 2.7, 2.7, 2.72, 2.77, 2.81]}, "next_atom_beyond_those_A": 3.25, "Voronoi_volume_A3": 14.8, "from_the_nearest_Cu_site_A": 0.26, "Bader_charge_e": 1.53}, "emptiest_Cu_site_before_it_was_emptied": {"height_A": -3.18, "neighbours_A": {"Cu": [2.48, 2.5, 2.51, 2.53, 2.53, 2.54, 2.54, 2.55, 2.55, 2.56, 2.6, 2.6]}, "next_atom_beyond_those_A": 3.46, "Voronoi_volume_A3": 11.6}, "nearest_atom_to_that_site_now_A": 2.27, "Zr_to_that_A": 2.27, "over_the_lowest_form_eV": {"r²SCAN": 0.83}}, {"form": "E", "Zr": {"height_A": -3.08, "neighbours_A": {"Cu": [2.61, 2.62, 2.62, 2.63, 2.65, 2.67, 2.69, 2.69, 2.7, 2.71, 2.71, 2.76]}, "next_atom_beyond_those_A": 3.4, "Voronoi_volume_A3": 13.5, "from_the_nearest_Cu_site_A": 0.16, "Bader_charge_e": 1.51}, "emptiest_Cu_site_before_it_was_emptied": {"height_A": -3.16, "neighbours_A": {"Cu": [2.5, 2.5, 2.51, 2.51, 2.53, 2.54, 2.55, 2.55, 2.58, 2.6, 2.63, 2.69]}, "next_atom_beyond_those_A": 3.45, "Voronoi_volume_A3": 11.8}, "nearest_atom_to_that_site_now_A": 2.22, "Zr_to_that_A": 5.07, "over_the_lowest_form_eV": {"r²SCAN": 0.84}}], "main_hops": [{"hop": 1, "between_forms": ["C", "D"], "atoms_that_move_A": [["Zr", 2.03]], "Zr_at_the_top": {"height_A": -3.11, "neighbours_A": {"Cu": [2.45, 2.46, 2.54, 2.55]}, "next_atom_beyond_those_A": 2.82, "Voronoi_volume_A3": 15.9, "Bader_charge_e": 1.57}, "top_over_its_two_ends_eV": {"r²SCAN": [0.4, 0.32]}, "top_over_the_lowest_form_eV": {"r²SCAN": 1.15}}, {"hop": 2, "between_forms": ["one that isn't listed", "D"], "atoms_that_move_A": [["Cu", 2.21]], "Cu_at_the_top": {"height_A": -3.07, "neighbours_A": {"Cu": [2.32, 2.34, 2.41, 2.43, 2.54, 2.73, 2.81, 2.88, 2.88]}, "next_atom_beyond_those_A": 3.13, "Voronoi_volume_A3": 14.3, "Bader_charge_e": -0.01}, "top_over_the_lowest_form_eV": {"r²SCAN": 1.22}}, {"hop": 3, "between_forms": ["one that isn't listed", "one that isn't listed"], "atoms_that_move_A": [["Cu", 2.16], ["Cu", 2.03]], "Cu_at_the_top": {"height_A": -1.18, "neighbours_A": {"Cu": [2.32, 2.36, 2.41, 2.44, 2.53, 2.64, 2.77], "Ta": [2.7, 2.74]}, "next_atom_beyond_those_A": 3.03, "Voronoi_volume_A3": 13.1, "Bader_charge_e": -0.2}, "top_over_the_lowest_form_eV": {"r²SCAN": 1.29}}, {"hop": 4, "between_forms": ["E", "C"], "atoms_that_move_A": [["Cu", 2.35]], "Cu_at_the_top": {"height_A": -3.26, "neighbours_A": {"Cu": [2.32, 2.35, 2.37, 2.4, 2.6, 2.6, 2.61, 2.64]}, "next_atom_beyond_those_A": 3.23, "Voronoi_volume_A3": 14.1, "Bader_charge_e": 0.02}, "top_over_its_two_ends_eV": {"r²SCAN": [0.47, 0.56]}, "top_over_the_lowest_form_eV": {"r²SCAN": 1.31}}], "lowest_route_along_[-101]": {"hops_in_a_repeat": 23, "repeat_A": {"[-101]": 7.59, "[1-21]": 4.38}, "highest_hop": 4, "migration_barrier_eV": {"r²SCAN": 1.31, "PBEsol": 1.33, "RPBE": 0.99}}, "lowest_route_along_[1-21]": {"hops_in_a_repeat": 23, "repeat_A": {"[-101]": 7.59, "[1-21]": 4.38}, "highest_hop": 4, "migration_barrier_eV": {"r²SCAN": 1.31, "PBEsol": 1.33, "RPBE": 0.99}}}, {"defect": "Zr as an interstitial, or on a site beside an interstitial Cu atom", "not_calculated": "The learned potential put this defect's forms, and any routes that it found, over 1 eV above another's."}], "result": {"in the perfect crystal": {"carried_in_r²SCAN_by": "Zr in place of Cu, with one Cu vacancy", "activation_energy_eV": {"r²SCAN": 1.56, "PBEsol": 1.67, "RPBE": 1.38}}, "along [-101]": {"carried_in_r²SCAN_by": "Zr in place of Cu, with one Cu vacancy", "activation_energy_eV": {"r²SCAN": 1.61, "PBEsol": 1.71, "RPBE": 1.44}}, "along [1-21]": {"carried_in_r²SCAN_by": "Zr in place of Cu, with one Cu vacancy", "activation_energy_eV": {"r²SCAN": 1.61, "PBEsol": 1.71, "RPBE": 1.44}}, "segregation_energy_eV_negative_if_bound": {"r²SCAN": -0.43, "PBEsol": -0.42, "RPBE": -0.48}, "easiest_top_over_the_lowest_state_in_the_perfect_crystal_eV": {"r²SCAN": 1.18, "PBEsol": 1.28, "RPBE": 0.96}, "easiest_direction_less_the_perfect_crystal_eV": {"r²SCAN": 0.06, "PBEsol": 0.04, "RPBE": 0.05}, "agreement": "In r²SCAN the activation energy is higher along the interface. In PBEsol and RPBE the difference is within 0.05 eV of zero. They span 0.02 eV, or 33% of the largest.", "with_the_segregation_energy_counted": {"about": "That difference plus the segregation energy is the change in the activation energy of the flux of Zr, while it's dilute and in equilibrium with the perfect crystal. A strongly bound one soon fills its sites, and then gains less.", "easiest_direction_less_the_perfect_crystal_eV": {"r²SCAN": -0.38, "PBEsol": -0.39, "RPBE": -0.42}, "agreement": "The methods agree on the sign. In r²SCAN, PBEsol and RPBE that flux has a lower activation energy along the interface. They span 0.04 eV, or 10% of the largest."}, "log10_rates": {"about": "The common logarithm of (kT/h) exp(−E/kT), per second, with that activation energy as E. The prefactor is assumed, and entropies and correlation are left out, so it may be off by a few powers of ten.", "at_100_C": {"easiest direction": {"r²SCAN": -8.9, "PBEsol": -10.2, "RPBE": -6.6, "spread": 3.6}, "perfect crystal": {"r²SCAN": -8.2, "PBEsol": -9.7, "RPBE": -5.7, "spread": 4.0}}, "at_400_C": {"easiest direction": {"r²SCAN": 1.1, "PBEsol": 0.3, "RPBE": 2.4, "spread": 2.1}, "perfect crystal": {"r²SCAN": 1.5, "PBEsol": 0.6, "RPBE": 2.8, "spread": 2.2}}}}, "structures": {"of": "Zr in place of Cu, with one Cu vacancy, at the interface, relaxed in r²SCAN", "cell_A": [[7.5846, 4.379, 0.0], [-2.5282, 8.7579, 0.0], [0.9129, 1.7468, 23.9855]], "interface_at_z_A": 11.99, "symbols": "Ta Ta Ta Ta Ta Ta Ta Ta Ta Ta Cu Cu Cu Cu Cu Cu Cu Cu Cu Cu Cu Cu Cu Cu Ta Ta Ta Ta Ta Ta Ta Ta Ta Ta Ta Ta Ta Ta Ta Ta Ta Ta Ta Ta Ta Ta Ta Ta Ta Ta Ta Ta Ta Ta Cu Cu Cu Cu Cu Cu Cu Cu Cu Cu Cu Cu Cu Cu Cu Cu Cu Cu Cu Cu Cu Cu Cu Cu Cu Cu Cu Cu Cu Cu Cu Cu Cu Cu Cu Cu Cu Cu Cu Cu Cu Cu Cu Cu Cu Cu Cu Cu Cu Cu Cu Cu Cu Cu Cu Cu Cu Cu Cu Cu Cu Cu Cu Cu Cu Cu Cu Cu Cu Cu Cu Cu Cu Cu Cu Cu Cu Cu Cu Cu Cu Cu Zr", "lowest_form_A": [[3.62, 4.77, 20.0], [0.04, 10.9, 20.0], [2.33, 9.19, 20.1], [1.36, 6.51, 20.11], [0.34, 3.87, 20.05], [6.9, 5.65, 20.02], [3.34, 11.82, 20.03], [-0.98, 8.27, 20.04], [5.62, 10.02, 20.08], [4.63, 7.39, 20.05], [4.9, 8.84, 22.41], [6.29, 11.15, 22.4], [5.03, 13.2, 22.3], [6.22, 6.82, 22.32], [1.11, 6.77, 22.62], [0.08, 9.01, 22.3], [1.11, 2.26, 22.24], [7.39, 9.02, 22.46], [2.48, 8.84, 22.6], [1.38, 11.19, 22.22], [2.27, 4.45, 22.22], [3.82, 10.99, 22.42], [5.09, 4.63, 22.24], [3.55, 6.62, 22.31], [6.21, 7.85, 13.1], [5.26, 5.18, 12.85], [5.03, 12.19, 13.16], [3.97, 9.59, 13.21], [2.95, 6.93, 13.21], [1.91, 4.25, 13.19], [0.92, 1.65, 13.08], [1.7, 11.28, 13.09], [0.71, 8.66, 13.18], [-0.3, 6.07, 13.18], [0.29, 3.86, 15.43], [6.86, 5.62, 15.35], [-0.95, 8.25, 15.46], [5.62, 10.01, 15.48], [4.61, 7.38, 15.44], [3.63, 4.74, 15.36], [0.04, 10.87, 15.39], [3.35, 11.76, 15.42], [2.34, 9.13, 15.48], [1.33, 6.49, 15.48], [1.96, 4.32, 17.73], [0.94, 1.7, 17.71], [0.7, 8.7, 17.77], [-0.31, 6.06, 17.8], [6.25, 7.82, 17.75], [5.24, 5.2, 17.69], [1.69, 11.34, 17.72], [4.99, 12.22, 17.75], [3.97, 9.59, 17.8], [2.97, 6.96, 17.78], [5.33, 6.44, 0.51], [-1.01, 4.26, 0.6], [5.37, 10.86, 0.45], [6.61, 4.26, 0.4], [1.55, 4.24, 0.5], [0.27, 6.48, 0.61], [-0.95, 8.69, 0.37], [0.27, 2.07, 0.42], [2.83, 6.41, 0.56], [1.56, 8.67, 0.51], [2.83, 2.11, 0.34], [4.1, 8.62, 0.52], [2.83, 10.84, 0.42], [4.09, 4.27, 0.41], [6.64, 5.74, 2.52], [0.31, 3.55, 2.55], [-0.99, 5.75, 2.61], [5.38, 12.33, 2.5], [2.86, 3.56, 2.5], [1.56, 5.73, 2.6], [0.29, 7.96, 2.58], [1.59, 1.38, 2.47], [4.11, 5.73, 2.57], [2.82, 7.93, 2.58], [1.57, 10.14, 2.51], [5.34, 7.92, 2.6], [4.09, 10.13, 2.53], [5.38, 3.56, 2.5], [1.56, 7.21, 4.66], [2.83, 9.4, 4.62], [4.13, 2.85, 4.57], [2.86, 5.04, 4.62], [5.34, 9.4, 4.65], [4.12, 11.6, 4.58], [5.39, 5.04, 4.59], [4.09, 7.21, 4.66], [-0.96, 7.22, 4.65], [0.34, 0.66, 4.56], [6.65, 7.23, 4.59], [0.32, 9.42, 4.6], [1.61, 2.86, 4.56], [0.3, 5.03, 4.63], [2.86, 6.49, 6.76], [4.09, 8.68, 6.75], [2.86, 10.85, 6.65], [4.15, 4.31, 6.66], [6.64, 8.72, 6.68], [5.36, 10.86, 6.74], [6.67, 4.31, 6.62], [5.41, 6.53, 6.67], [0.31, 6.51, 6.73], [-0.94, 8.69, 6.69], [0.38, 2.16, 6.58], [1.59, 8.68, 6.72], [2.87, 2.12, 6.63], [1.59, 4.34, 6.64], [5.44, 8.1, 8.78], [4.1, 10.11, 8.89], [2.96, 12.24, 8.66], [0.32, 3.62, 8.68], [-0.92, 5.86, 8.83], [5.38, 12.32, 8.79], [6.83, 5.77, 8.59], [1.57, 5.79, 8.81], [0.33, 8.02, 8.81], [1.61, 1.4, 8.71], [2.82, 8.0, 8.88], [1.58, 10.21, 8.76], [2.77, 3.6, 8.63], [6.61, 7.13, 10.68], [5.45, 9.65, 11.01], [3.82, 11.6, 10.95], [1.53, 2.95, 10.78], [0.29, 4.99, 10.86], [-1.01, 7.44, 10.94], [5.04, 13.75, 10.82], [2.78, 5.25, 11.04], [1.44, 7.24, 10.94], [0.13, 9.62, 10.84], [4.2, 7.56, 11.06], [2.55, 9.46, 10.99], [1.46, 11.93, 10.63], [4.32, 5.75, 9.1]], "top_of_the_easiest_route_A": [[3.62, 4.77, 20.0], [0.04, 10.9, 20.0], [2.33, 9.19, 20.1], [1.36, 6.51, 20.11], [0.34, 3.87, 20.05], [6.9, 5.65, 20.02], [3.34, 11.82, 20.03], [-0.98, 8.27, 20.04], [5.62, 10.02, 20.08], [4.63, 7.39, 20.05], [4.9, 8.84, 22.41], [6.29, 11.15, 22.4], [5.03, 13.2, 22.3], [6.22, 6.82, 22.32], [1.11, 6.77, 22.62], [0.08, 9.01, 22.3], [1.11, 2.26, 22.24], [7.39, 9.02, 22.46], [2.48, 8.84, 22.6], [1.38, 11.19, 22.22], [2.27, 4.45, 22.22], [3.82, 10.99, 22.42], [5.09, 4.63, 22.24], [3.55, 6.62, 22.31], [6.21, 7.89, 13.24], [5.18, 5.28, 13.15], [4.92, 12.29, 13.08], [3.98, 9.67, 13.19], [2.96, 7.05, 13.27], [1.89, 4.41, 13.22], [0.88, 1.77, 13.12], [1.64, 11.41, 13.08], [0.66, 8.76, 13.13], [-0.39, 6.15, 13.13], [0.29, 3.94, 15.48], [6.86, 5.69, 15.42], [-0.99, 8.31, 15.42], [5.59, 10.08, 15.47], [4.58, 7.45, 15.5], [3.57, 4.8, 15.45], [0.03, 10.94, 15.4], [3.32, 11.83, 15.4], [2.3, 9.21, 15.46], [1.28, 6.58, 15.48], [1.95, 4.36, 17.75], [0.94, 1.72, 17.73], [0.68, 8.73, 17.76], [-0.33, 6.1, 17.8], [6.24, 7.85, 17.78], [5.23, 5.22, 17.74], [1.69, 11.36, 17.72], [4.99, 12.24, 17.74], [3.96, 9.62, 17.79], [2.95, 6.99, 17.8], [5.34, 6.4, 0.51], [-0.99, 4.22, 0.59], [5.4, 10.82, 0.44], [6.62, 4.23, 0.38], [1.55, 4.19, 0.5], [0.28, 6.44, 0.6], [-0.93, 8.66, 0.35], [0.28, 2.03, 0.41], [2.84, 6.36, 0.55], [1.58, 8.64, 0.5], [2.85, 2.08, 0.33], [4.12, 8.58, 0.51], [2.85, 10.8, 0.41], [4.1, 4.24, 0.4], [6.66, 5.68, 2.51], [0.33, 3.46, 2.57], [-0.96, 5.66, 2.59], [5.41, 12.28, 2.44], [2.88, 3.49, 2.5], [1.58, 5.65, 2.58], [0.34, 7.9, 2.53], [1.63, 1.32, 2.44], [4.12, 5.67, 2.57], [2.86, 7.86, 2.55], [1.62, 10.09, 2.48], [5.37, 7.85, 2.61], [4.14, 10.06, 2.5], [5.4, 3.51, 2.47], [1.62, 7.1, 4.59], [2.91, 9.3, 4.57], [4.17, 2.77, 4.54], [2.88, 4.93, 4.62], [5.4, 9.29, 4.65], [4.16, 11.53, 4.5], [5.41, 4.96, 4.58], [4.14, 7.13, 4.66], [-0.91, 7.15, 4.53], [0.38, 0.58, 4.52], [6.67, 7.12, 4.65], [0.39, 9.32, 4.54], [1.64, 2.72, 4.56], [0.33, 4.9, 4.64], [2.91, 6.36, 6.72], [4.2, 8.59, 6.83], [2.95, 10.74, 6.55], [4.19, 4.18, 6.64], [6.7, 8.6, 6.84], [5.43, 10.81, 6.55], [6.71, 4.2, 6.56], [5.43, 6.38, 6.7], [0.34, 6.39, 6.6], [-0.86, 8.6, 6.56], [0.38, 1.99, 6.64], [1.7, 8.52, 6.61], [2.97, 1.97, 6.6], [1.63, 4.12, 6.65], [4.23, 5.5, 8.81], [5.48, 7.58, 8.89], [3.01, 7.75, 8.89], [3.06, 12.04, 8.57], [0.33, 3.23, 8.85], [-2.12, 5.52, 8.74], [5.53, 12.24, 8.6], [6.75, 5.48, 8.68], [0.41, 7.89, 8.6], [1.71, 1.27, 8.65], [1.84, 9.9, 8.6], [3.01, 3.35, 8.68], [5.67, 4.55, 10.72], [6.8, 6.71, 10.92], [5.48, 9.1, 11.0], [4.24, 11.14, 10.67], [1.88, 2.65, 10.85], [0.31, 4.51, 11.11], [-0.84, 6.86, 10.56], [5.63, 13.45, 10.77], [3.21, 4.79, 11.02], [1.51, 6.86, 11.17], [0.43, 9.2, 10.61], [4.31, 6.96, 11.0], [2.79, 9.02, 11.0], [1.8, 11.29, 10.55], [1.43, 5.54, 8.91]]}, "notes_on_the_results": {"doubts": ["For Zr in place of Cu, with one Cu vacancy, at the interface: in this narrow cell it can travel through its periodic image, by a closed row of displaced atoms or by leaving a part of itself behind, which is no lone defect's route. Such forms, and the hops whose proposed paths do so, were set aside, though one such form lies 0.54 eV lower in r²SCAN, at the relaxations' settings. "]}, "run_times": ["search for forms and paths on the learned potential PET-MAD, 22 runs (107 to 138 atoms): 2 to 4,413 s each on 8 vCPUs (AMD EPYC, Intel Xeon).", "search for forms and paths on the learned potential PET-MAD, 3 runs (137 to 139 atoms): 1,702 to 5,038 s each on 16 vCPUs (AMD EPYC, Intel Xeon).", "force constants on the learned potential PET-MAD, from which DFT's optimiser starts, 43 runs (137 to 138 atoms): 38 to 118 s each on 8 vCPUs (AMD EPYC, Intel Xeon).", "r²SCAN relaxations of forms, paths and saddles in the DFT code, 10 runs (107 to 138 atoms): 172 to 4,858 s each on 8 vCPUs (AMD EPYC 9755, Intel Xeon 6975P-C).", "r²SCAN relaxations of forms, paths and saddles in the DFT code, 43 runs (137 to 138 atoms): 21 to 116 s each on one H100.", "r²SCAN single point, with a search for lower electronic states, in the DFT code, 13 runs (108 to 138 atoms): 33 to 73 s each on one H100.", "PBEsol stresses of the perfect crystal, for its lattice, in the DFT code (1 atoms): 4 s on 16 vCPUs (AMD EPYC).", "PBEsol single point, with a search for lower electronic states, in the DFT code, 4 runs (137 to 138 atoms): 27 to 36 s each on one H100.", "RPBE stresses of the perfect crystal, for its lattice, in the DFT code (1 atoms): 5 s on 16 vCPUs (AMD EPYC).", "RPBE single point, with a search for lower electronic states, in the DFT code, 4 runs (137 to 138 atoms): 29 to 36 s each on one H100.", "r²SCAN single point, with a search for lower electronic states, in the DFT code (138 atoms): 64 s on one H200.", "PBEsol single point, with a search for lower electronic states, in the DFT code (138 atoms): 25 s on one H200.", "RPBE single point, with a search for lower electronic states, in the DFT code (138 atoms): 27 s on one H200.", "PBEsol single point, with a search for lower electronic states, in the DFT code, 4 runs (107 to 108 atoms): 311 to 636 s each on 8 vCPUs (AMD EPYC, AMD EPYC 9755).", "RPBE single point, with a search for lower electronic states, in the DFT code, 4 runs (107 to 108 atoms): 339 to 738 s each on 8 vCPUs (AMD EPYC, AMD EPYC 9755).", "r²SCAN single point, with a search for lower electronic states, in the DFT code, 5 runs (107 to 108 atoms): 371 to 861 s each on 16 vCPUs (AMD EPYC, AMD EPYC 9755, Intel Xeon 6975P-C)."]}